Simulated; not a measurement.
{"fragment": "I", "formula": "I", "face": "NiSi₂(111)", "about": "Part of a network of reactions for the thermal atomic layer deposition of NiSi2 on itself. The slab was cut from the crystal at rev-vdW-DF2's lattice (a = 5.437 Å), and is 10.9 Å thick, with its lowest 50% of atoms held and Si outermost. In rev-vdW-DF2 it had the lowest surface energy of 18 endings of 9 low-index faces that aren't polar, each in its smallest cell, at chemical potentials midway between those of the film's equilibria with its two neighbouring solids. In rev-vdW-DF2's tests of this slab with Cl, CO and an adatom, a finer k-mesh than the energies' moved an energy of adsorption by up to 0.02 eV (2.5%), a wider cell (where the site was the same) by 0.009 eV (1.1%), and more held layers by 0.01 eV (1.2%), where the percentages are of those energies' mean size.", "method": "Plane-wave PAW DFT. rev-vdW-DF2 made the structures and vibrations, from starts that learned potentials proposed, and r²SCAN+rVV10, optB88-vdW and RPBE are single points on those structures. optB88-vdW is close kin to rev-vdW-DF2, so their agreement shows little, and RPBE has no dispersion, so it binds large fragments too weakly. A star marks what is adsorbed. Each fragment is alone in its cell on a clean face, where a film that grows is crowded and rough. Energies are electronic, with no zero-point energy unless they say so. The slab is Ni36Si72, with its lowest 54 atoms held, in a cell of 1.15 nm² by 27.5 Å, with a dipole correction. Its k-mesh is 2×2 shifted for structures and 3×3 shifted for energies, which are extrapolated from a Gaussian smearing of 0.2 eV. Each energy had a search for lower electronic states. rev-vdW-DF2's also tested for a magnet, and the other methods have spin only where it found one. Free molecules and solids were relaxed in rev-vdW-DF2 too, in cells and meshes of their own, and each method has one cutoff for them and the slab. Atoms count as bonded within 1.22 times the sum of their covalent radii plus 0.1 Å, and hollows of different stacking aren't told apart. Wavenumbers are with the slab held still, so by the reduced mass the stretch of a bond to one of its atoms is too low, by up to about half where that atom is much the lighter.", "search": "The learned potential PET-MAD relaxed 32 starts, which were made by docking it at random sites. Another learned potential relaxed 48 more starts. DFT relaxed 2 of the proposed structures.", "known_errors": ["Against 9 binding energies of H, O and small molecules on Ru, Rh and Ir, derived from measurements, the mean absolute error was 0.33 eV (29% of the mean size) in rev-vdW-DF2, 0.49 (43%) in r²SCAN+rVV10, 0.33 (29%) in optB88-vdW and 0.29 (25%) in RPBE. In rev-vdW-DF2, all of them were too strong. RPBE's error is mostly that of NH₃ and two alkanes, which it binds too weakly or not at all. In rev-vdW-DF2, 7 differences between them of over 0.2 eV (0.61 on average) were 25% off, and 100% had the right sign. So rev-vdW-DF2 missed our pass mark (0.2 eV and 25%, with differences under 50% off and 85% right in sign). Trends between faces are barely tested. No measured case had a halogen, a precursor or a large ligand, or was on Mo or a compound.", "A random 75 early fragments were searched again, about three times as hard and from another seed. In rev-vdW-DF2 that found a state over 0.1 eV lower (3% of a mean formation energy) in 6 of them, by at most 0.8 eV. The larger ones among them had had about 50 to 65 starts on PET-MAD, where later ones have 112."], "adsorption_energy_eV": {"reaction": "I(g) → I*", "unpaired_electrons_in_the_gas": 1, "rev-vdW-DF2": -2.51, "r²SCAN+rVV10": -2.59, "optB88-vdW": -2.53, "RPBE": -2.07, "range": "0.52 eV, 21% of their mean size (0.08 eV without RPBE)", "signs": "agree"}, "formation_energy_eV": {"reaction": "HI(g) → I* + 0.5 H2(g)", "rev-vdW-DF2": -1.39, "r²SCAN+rVV10": -1.5, "optB88-vdW": -1.45, "RPBE": -1.03, "range": "0.47 eV, 35% of their mean size (0.11 eV without RPBE)", "signs": "agree"}, "desorption": {"about": "Whole, by detailed balance with an ideal gas, assuming that every collision sticks with no barrier, on 15 sites a nm². It may react sooner. The adsorbate's atoms vibrate harmonically on a rigid slab, with imaginary modes and those under 50 cm⁻¹ raised to that, which understates the entropy of what is loosely bound.", "°C": [200, 300, 400], "rev-vdW-DF2_zero_point_change_on_adsorbing_eV": 0.01, "free_energy_of_adsorption_at_10_Pa_eV": {"rev-vdW-DF2": [-1.53, -1.32, -1.12], "r²SCAN+rVV10": [-1.6, -1.4, -1.19], "optB88-vdW": [-1.54, -1.34, -1.14], "RPBE": [-1.08, -0.88, -0.67]}, "log10_rate_constant_per_s": {"rev-vdW-DF2": [-12.4, -7.8, -4.6], "r²SCAN+rVV10": [-13.2, -8.5, -5.2], "optB88-vdW": [-12.6, -8.0, -4.7], "RPBE": [-7.6, -3.9, -1.3], "range": [5.6, 4.6, 3.9], "range_without_RPBE": [0.8, 0.7, 0.6]}}, "in_rev-vdW-DF2": {"bonded": "I to 1 Si", "bonds_to_the_slab_Å": {"I1–Si(s)": [2.51]}, "bader_charge_e": -0.43, "work_function_eV": {"clean": 4.74, "with_it": 4.91}, "largest_move_of_a_slab_atom_Å": 0.03, "wavenumbers_cm-1": "28 29 130", "structure_Å": "I1 0.00 0.00 2.54; Si(s) 0.02 -0.01 0.03"}, "run_times": ["a search for a fragment's poses with the learned potential PET-MAD (109 atoms): 81 s on 16 vCPUs (Intel Xeon).", "relaxations with a learned potential, and not DFT (109 atoms): 5 s on one shared H100.", "rev-vdW-DF2 relaxation of a slab, 3 runs (108 to 109 atoms): 33 to 403 s each on 16 vCPUs (AMD EPYC, Intel Xeon).", "rev-vdW-DF2 single point on a slab, with a search for lower electronic states, 3 runs (108 to 109 atoms): 26 to 1,151 s each on 16 vCPUs (AMD EPYC, Intel Xeon).", "r²SCAN+rVV10 single point on a slab, with a search for lower electronic states, 2 runs (108 to 109 atoms): 128 to 601 s each on 16 vCPUs (AMD EPYC, Intel Xeon).", "optB88-vdW single point on a slab, with a search for lower electronic states, 2 runs (108 to 109 atoms): 47 to 57 s each on 16 vCPUs (AMD EPYC).", "RPBE single point on a slab, with a search for lower electronic states, 2 runs (108 to 109 atoms): 42 to 45 s each on 16 vCPUs (AMD EPYC).", "rev-vdW-DF2 force constants of an adsorbate by finite differences in the DFT code (109 atoms): 272 s on 16 vCPUs (Intel Xeon)."]}